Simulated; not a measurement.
{"formula": "Co(C10H8N2)(C2O4)", "space_group": "C2", "property": "phonon spectrum", "method": {"name": "harmonic phonons by finite displacements in r²SCAN+rVV10", "program": "The DFT code for the forces and phonopy 4.13 for the interpolation, with our own scripts for the force constants and sums", "known_error": "In our tests of r²SCAN on magnetic insulators, mostly with a U, the highest optical frequency at Γ, without any longitudinal shift, was typically 1% from the measured one and at worst 35% (17 crystals), and the entropy, which lacks the spins' part, up to 22% too low (4)."}, "notes": ["The force constants are from frozen waves at 6 distinct wavevectors, on a superlattice that is at least 10 Å across.", "The LO–TO splitting is from Born charges and ε∞ found by perturbation theory with PBEsol+U, on the crystal as relaxed in PBEsol+U, with a U of 3.32 eV on Co, so the longitudinal modes and the highest frequency are less sure than the rest.", "The optical frequencies at Γ are without the shift of the longitudinal modes.", "The sums over the modes are given whether or not the crystal survives to each temperature, and leave out anharmonicity, thermal expansion and the spins' part.", "An instability between the calculated wavevectors could be missed, as could a weak one to a uniform strain.", "The Debye temperature is that of a Debye spectrum with the same mean frequency, and can lie far from the usual one, which rests on the sound waves.", "Wavevectors q are in the reciprocal axes of the conventional cell.", "The remaining notes are on the crystal's structure and ground state.", "Without a U, the gap in r²SCAN+rVV10 of a compound with moments on an open d shell can be several times too narrow.", "r²SCAN+rVV10 can choose the wrong magnetic order, or give one to a crystal that really has none."], "caution": "Some of these results are doubtful; see the notes after them.", "structure": {"cell": {"a": 15.517, "b": 5.387, "c": 10.79, "beta": 133.45}, "sites": [["N", "4c", 0.1863, 0, 0.187], ["H", "4c", 0.0835, 0.601, 0.7768], ["H", "4c", 0.0866, 0.4012, 0.3928], ["H", "4c", 0.1934, 0.9078, 0.3791], ["H", "4c", 0.1966, 0.093, 0.0122], ["Co", "2a", 0, 0.9991, 0], ["C", "4c", 0.001, 0.499, 0.0728], ["C", "4c", 0.0653, 0.5009, 0.5652], ["C", "4c", 0.1287, 0.554, 0.7361], ["C", "4c", 0.1305, 0.4478, 0.5225], ["C", "4c", 0.2468, 0.9497, 0.3509], ["C", "4c", 0.2485, 0.0512, 0.1456], ["O", "4c", 0.0021, 0.2917, 0.127], ["O", "4c", 0.0023, 0.7065, 0.1271]], "relaxed_in": "r²SCAN+rVV10", "starting_structure": "a measured one from the Crystallography Open Database"}, "values": {"has_imaginary_modes": null, "highest_frequency_cm-1": 3179, "optical_frequencies_at_gamma_cm-1": [67, 69, 70, 81, 104, 116, 174, 176, 188, 189, 208, 220, 229, 264, 273, 299, 326, 364, 394, 402, 403, 417, 461, 506, 507, 588, 590, 645, 669, 686, 758, 773, 785, 795, 838, 851, 891, 896, 908, 914, 1005, 1006, 1011, 1015, 1026, 1038, 1063, 1098, 1103, 1134, 1140, 1244, 1257, 1295, 1308, 1318, 1350, 1364, 1372, 1442, 1446, 1458, 1519, 1544, 1559, 1589, 1614, 1619, 1636, 1639, 3157, 3159, 3163, 3165, 3172, 3173, 3176, 3178], "highest_longitudinal_frequency_at_gamma_cm-1": 3179, "frequencies_at_zone_boundary_cm-1": {"q = (0, 0, 1/2)": [15, 39, 55, 64, 72, 89, 123, 123, 128, 143, 153, 165, 203, 203, 216, 221, 257, 274, 295, 335, 376, 395, 403, 408, 411, 464, 504, 506, 588, 588, 644, 670, 685, 757, 776, 786, 796, 843, 850, 883, 903, 909, 911, 1003, 1007, 1014, 1015, 1026, 1038, 1062, 1098, 1102, 1135, 1140, 1247, 1255, 1295, 1308, 1318, 1352, 1363, 1373, 1442, 1446, 1459, 1520, 1543, 1559, 1590, 1614, 1618, 1635, 1641, 3157, 3159, 3163, 3165, 3172, 3173, 3178, 3178], "q = (1, 0, 1/2)": [15, 40, 55, 64, 74, 90, 121, 123, 128, 145, 152, 166, 201, 208, 216, 220, 255, 273, 296, 335, 376, 395, 402, 408, 411, 464, 504, 506, 588, 588, 644, 670, 685, 757, 776, 785, 796, 843, 850, 883, 903, 909, 910, 1003, 1007, 1013, 1016, 1026, 1038, 1062, 1098, 1102, 1135, 1140, 1247, 1255, 1295, 1308, 1318, 1351, 1363, 1373, 1442, 1446, 1459, 1520, 1543, 1559, 1590, 1613, 1618, 1635, 1641, 3157, 3159, 3164, 3164, 3172, 3174, 3178, 3178], "q = (1/2, 1/2, 0)": [23, 54, 69, 71, 88, 106, 107, 138, 143, 155, 165, 179, 181, 195, 223, 243, 247, 264, 326, 328, 376, 396, 403, 408, 411, 461, 505, 509, 590, 596, 644, 669, 684, 757, 774, 785, 791, 845, 852, 887, 898, 910, 914, 1005, 1008, 1013, 1015, 1026, 1038, 1061, 1098, 1102, 1134, 1140, 1245, 1255, 1295, 1308, 1318, 1342, 1363, 1372, 1441, 1446, 1458, 1519, 1544, 1559, 1588, 1635, 1636, 1643, 1667, 3158, 3158, 3164, 3164, 3172, 3174, 3176, 3178], "q = (1, 0, 0)": [30, 34, 58, 61, 66, 77, 89, 96, 119, 164, 170, 183, 190, 209, 223, 230, 264, 273, 301, 326, 366, 396, 401, 405, 414, 465, 509, 510, 583, 588, 645, 670, 683, 758, 772, 786, 796, 847, 855, 880, 899, 902, 919, 1000, 1010, 1011, 1017, 1026, 1039, 1061, 1098, 1102, 1135, 1142, 1248, 1257, 1295, 1308, 1319, 1350, 1364, 1371, 1442, 1446, 1459, 1520, 1544, 1560, 1589, 1612, 1618, 1637, 1643, 3157, 3159, 3164, 3165, 3172, 3174, 3176, 3179], "q = (1/2, 1/2, 1/2)": [30, 44, 51, 65, 67, 87, 110, 125, 152, 156, 166, 177, 202, 210, 223, 244, 252, 292, 296, 329, 362, 396, 402, 412, 415, 461, 505, 513, 587, 596, 645, 669, 684, 758, 774, 785, 789, 847, 851, 884, 904, 908, 912, 1005, 1008, 1012, 1015, 1026, 1037, 1062, 1098, 1102, 1134, 1140, 1245, 1255, 1295, 1308, 1318, 1342, 1363, 1372, 1440, 1446, 1459, 1519, 1544, 1558, 1590, 1635, 1639, 1641, 1676, 3158, 3158, 3164, 3164, 3172, 3174, 3177, 3177]}, "dispersion_cm-1": {"(ζ, 0, 0)": {"ζ = 0": [0, 0, 0, 67, 69, 70, 81, 103, 116, 176, 180, 188, 189, 208, 220, 233, 266, 273, 299, 326, 364, 394, 402, 403, 417, 466, 506, 507, 588, 590, 647, 669, 686, 758, 773, 785, 795, 838, 851, 891, 895, 908, 915, 1005, 1006, 1011, 1015, 1027, 1038, 1063, 1099, 1103, 1134, 1140, 1245, 1257, 1295, 1308, 1318, 1350, 1364, 1372, 1442, 1446, 1458, 1519, 1544, 1559, 1589, 1614, 1619, 1636, 1642, 3157, 3159, 3163, 3165, 3172, 3173, 3177, 3178], "ζ = 1/2": [17, 35, 42, 59, 80, 90, 122, 123, 128, 146, 151, 166, 202, 207, 216, 221, 255, 274, 296, 335, 376, 395, 403, 407, 412, 465, 504, 507, 588, 588, 644, 669, 684, 757, 774, 786, 796, 842, 851, 887, 896, 905, 917, 1002, 1010, 1011, 1016, 1026, 1038, 1062, 1098, 1102, 1135, 1140, 1247, 1256, 1295, 1308, 1319, 1350, 1363, 1373, 1442, 1446, 1458, 1520, 1543, 1559, 1590, 1613, 1619, 1635, 1642, 3157, 3159, 3163, 3165, 3172, 3174, 3176, 3178], "ζ = 1": [30, 34, 58, 61, 66, 77, 89, 96, 119, 164, 170, 183, 190, 209, 223, 230, 264, 273, 301, 326, 366, 396, 401, 405, 414, 465, 509, 510, 583, 588, 645, 670, 683, 758, 772, 786, 796, 847, 855, 880, 899, 902, 919, 1000, 1010, 1011, 1017, 1026, 1039, 1061, 1098, 1102, 1135, 1142, 1248, 1257, 1295, 1308, 1319, 1350, 1364, 1371, 1442, 1446, 1459, 1520, 1544, 1560, 1589, 1612, 1618, 1637, 1643, 3157, 3159, 3164, 3165, 3172, 3174, 3176, 3179]}, "(0, ζ, 0)": {"ζ = 0": [0, 0, 0, 67, 69, 70, 81, 104, 116, 174, 176, 188, 189, 208, 220, 229, 264, 273, 299, 341, 364, 394, 403, 412, 422, 461, 507, 510, 588, 590, 645, 669, 686, 759, 773, 785, 795, 843, 851, 891, 895, 908, 914, 1005, 1007, 1011, 1015, 1026, 1038, 1063, 1098, 1103, 1134, 1140, 1244, 1257, 1295, 1308, 1318, 1350, 1364, 1372, 1442, 1446, 1458, 1519, 1544, 1559, 1590, 1614, 1636, 1639, 1675, 3157, 3159, 3163, 3165, 3172, 3173, 3177, 3178], "ζ = 1/2*": [34, 47, 48, 62, 68, 88, 108, 123, 152, 155, 169, 178, 203, 211, 223, 247, 252, 292, 296, 330, 362, 396, 402, 412, 415, 461, 506, 513, 587, 597, 645, 669, 684, 759, 772, 785, 791, 846, 853, 886, 898, 911, 914, 1005, 1008, 1013, 1015, 1026, 1037, 1061, 1098, 1102, 1135, 1140, 1245, 1255, 1295, 1308, 1318, 1342, 1363, 1372, 1441, 1446, 1459, 1519, 1544, 1558, 1589, 1635, 1637, 1644, 1670, 3158, 3158, 3164, 3165, 3172, 3174, 3176, 3178], "ζ = 1": [30, 34, 58, 61, 66, 77, 89, 96, 119, 164, 170, 183, 190, 209, 223, 230, 264, 273, 301, 326, 366, 396, 401, 405, 414, 465, 509, 510, 583, 588, 645, 670, 683, 758, 772, 786, 796, 847, 855, 880, 899, 902, 919, 1000, 1010, 1011, 1017, 1026, 1039, 1061, 1098, 1102, 1135, 1142, 1248, 1257, 1295, 1308, 1319, 1350, 1364, 1371, 1442, 1446, 1459, 1520, 1544, 1560, 1589, 1612, 1618, 1637, 1643, 3157, 3159, 3164, 3165, 3172, 3174, 3176, 3179]}, "(0, 0, ζ)": {"ζ = 0": [0, 0, 0, 67, 69, 70, 81, 103, 118, 176, 176, 188, 189, 208, 220, 230, 268, 273, 299, 326, 364, 394, 402, 403, 417, 464, 506, 507, 588, 590, 646, 669, 686, 758, 773, 785, 798, 838, 851, 891, 895, 908, 914, 1005, 1006, 1011, 1015, 1027, 1038, 1063, 1098, 1103, 1134, 1140, 1244, 1257, 1295, 1308, 1318, 1352, 1364, 1372, 1442, 1447, 1458, 1519, 1544, 1560, 1589, 1614, 1619, 1636, 1641, 3157, 3159, 3163, 3165, 3172, 3173, 3178, 3178], "ζ = 1/4*": [10, 33, 50, 65, 71, 84, 88, 97, 132, 162, 169, 173, 200, 211, 217, 222, 262, 273, 297, 331, 370, 395, 403, 404, 415, 464, 505, 507, 588, 589, 645, 669, 686, 757, 775, 785, 797, 841, 851, 886, 901, 906, 914, 1003, 1007, 1013, 1015, 1027, 1038, 1062, 1098, 1102, 1135, 1140, 1246, 1256, 1295, 1308, 1318, 1352, 1364, 1373, 1442, 1447, 1459, 1519, 1544, 1559, 1590, 1614, 1619, 1635, 1641, 3157, 3159, 3163, 3165, 3172, 3173, 3178, 3178], "ζ = 1/2": [15, 39, 55, 64, 72, 89, 123, 123, 128, 143, 153, 165, 203, 203, 216, 221, 257, 274, 295, 335, 376, 395, 403, 408, 411, 464, 504, 506, 588, 588, 644, 670, 685, 757, 776, 786, 796, 843, 850, 883, 903, 909, 911, 1003, 1007, 1014, 1015, 1026, 1038, 1062, 1098, 1102, 1135, 1140, 1247, 1255, 1295, 1308, 1318, 1352, 1363, 1373, 1442, 1446, 1459, 1520, 1543, 1559, 1590, 1614, 1618, 1635, 1641, 3157, 3159, 3163, 3165, 3172, 3173, 3178, 3178]}}, "density_of_states": {"bin_width_cm-1": 200, "percent_of_modes": [16, 11, 10, 9, 7, 14, 10, 9, 5, 0, 0, 0, 0, 0, 0, 10]}, "mean_frequency_cm-1": 1023, "mean_frequency_by_element_cm-1": {"N": 727, "H": 1678, "Co": 217, "C": 874, "O": 511}, "debye_temperature_of_the_mean_frequency_K": 1963, "widest_gap_cm-1": 1481, "branch_groups": [{"branches": 20, "range_cm-1": [0, 341], "kinetic_energy_percent": {"C": 42, "O": 30, "Co": 14}}, {"branches": 1, "range_cm-1": [362, 376], "kinetic_energy_percent": {"C": 62, "N": 24}}, {"branches": 4, "range_cm-1": [394, 422], "kinetic_energy_percent": {"C": 53, "O": 23, "H": 18}}, {"branches": 1, "range_cm-1": [461, 466], "kinetic_energy_percent": {"C": 70, "O": 30}}, {"branches": 2, "range_cm-1": [504, 513], "kinetic_energy_percent": {"O": 44, "C": 37}}, {"branches": 2, "range_cm-1": [583, 597], "kinetic_energy_percent": {"O": 41, "C": 34, "H": 14, "N": 10}}, {"branches": 1, "range_cm-1": [644, 647], "kinetic_energy_percent": {"C": 67, "N": 28}}, {"branches": 1, "range_cm-1": [669, 670], "kinetic_energy_percent": {"C": 90}}, {"branches": 1, "range_cm-1": [683, 686], "kinetic_energy_percent": {"C": 90}}, {"branches": 1, "range_cm-1": [757, 759], "kinetic_energy_percent": {"C": 65, "N": 19, "H": 16}}, {"branches": 1, "range_cm-1": [772, 776], "kinetic_energy_percent": {"C": 57, "H": 22, "N": 17}}, {"branches": 2, "range_cm-1": [783, 801], "kinetic_energy_percent": {"C": 50, "O": 36}}, {"branches": 2, "range_cm-1": [838, 855], "kinetic_energy_percent": {"C": 54, "H": 38}}, {"branches": 4, "range_cm-1": [880, 919], "kinetic_energy_percent": {"H": 55, "C": 26, "O": 19}}, {"branches": 4, "range_cm-1": [1000, 1017], "kinetic_energy_percent": {"H": 71, "C": 28}}, {"branches": 1, "range_cm-1": [1025, 1027], "kinetic_energy_percent": {"C": 61, "N": 33}}, {"branches": 1, "range_cm-1": [1037, 1039], "kinetic_energy_percent": {"C": 52, "N": 36, "H": 12}}, {"branches": 1, "range_cm-1": [1061, 1063], "kinetic_energy_percent": {"C": 86}}, {"branches": 2, "range_cm-1": [1098, 1103], "kinetic_energy_percent": {"C": 48, "H": 44}}, {"branches": 2, "range_cm-1": [1134, 1142], "kinetic_energy_percent": {"H": 59, "C": 33}}, {"branches": 1, "range_cm-1": [1244, 1248], "kinetic_energy_percent": {"H": 80, "C": 19}}, {"branches": 1, "range_cm-1": [1255, 1257], "kinetic_energy_percent": {"H": 81, "C": 19}}, {"branches": 1, "range_cm-1": [1295, 1295], "kinetic_energy_percent": {"C": 66, "H": 17, "N": 17}}, {"branches": 1, "range_cm-1": [1308, 1308], "kinetic_energy_percent": {"C": 68, "N": 31}}, {"branches": 1, "range_cm-1": [1318, 1319], "kinetic_energy_percent": {"C": 75, "H": 24}}, {"branches": 1, "range_cm-1": [1342, 1354], "kinetic_energy_percent": {"O": 55, "C": 45}}, {"branches": 1, "range_cm-1": [1363, 1364], "kinetic_energy_percent": {"H": 65, "N": 18, "C": 17}}, {"branches": 1, "range_cm-1": [1371, 1373], "kinetic_energy_percent": {"H": 77, "C": 19}}, {"branches": 2, "range_cm-1": [1440, 1448], "kinetic_energy_percent": {"C": 58, "H": 22, "O": 18}}, {"branches": 1, "range_cm-1": [1458, 1459], "kinetic_energy_percent": {"C": 53, "H": 38}}, {"branches": 1, "range_cm-1": [1519, 1520], "kinetic_energy_percent": {"H": 49, "C": 46}}, {"branches": 1, "range_cm-1": [1543, 1544], "kinetic_energy_percent": {"C": 54, "H": 40}}, {"branches": 1, "range_cm-1": [1558, 1560], "kinetic_energy_percent": {"C": 72, "N": 16, "H": 11}}, {"branches": 1, "range_cm-1": [1588, 1590], "kinetic_energy_percent": {"C": 83, "N": 11}}, {"branches": 4, "range_cm-1": [1612, 1676], "kinetic_energy_percent": {"C": 78, "O": 13}}, {"branches": 4, "range_cm-1": [3157, 3165], "kinetic_energy_percent": {"H": 92}}, {"branches": 4, "range_cm-1": [3172, 3179], "kinetic_energy_percent": {"H": 91}}], "zero_point_energy_meV_per_atom": 190.3, "vibrational_free_energy_meV_per_atom": {"50 K": 190, "100 K": 189, "200 K": 183, "298 K": 174, "600 K": 125, "1000 K": 22}, "vibrational_entropy_J_per_K_mol_atoms": {"50 K": 1.4, "100 K": 3.5, "200 K": 7.4, "298 K": 10.9, "600 K": 20.0, "1000 K": 29.3}, "isochoric_heat_capacity_J_per_K_mol_atoms": {"50 K": 2.1, "100 K": 4.2, "200 K": 7.3, "298 K": 10.0, "600 K": 16.2, "1000 K": 20.1}, "isochoric_specific_heat_at_298_K_J_per_g_K": 0.891, "mean_on_site_force_constant_N_per_m": {"N": 631, "H": 231, "Co": 205, "C": 809, "O": 423}, "rms_displacement_along_one_axis_at_298_K_Å": null, "rms_displacement_along_one_axis_at_0_K_Å": null, "rms_displacement_by_axis_at_298_K_Å": null}, "ground_state": {"method": "r²SCAN+rVV10", "program": "dft", "energy_above_hull_meV_per_atom": 207, "magnetic_order": "antiferromagnetic"}, "notes_on_the_results": {"notes": ["No mode is imaginary at the wavevectors that were calculated. Between them the interpolation dips to 20i cm⁻¹ in a few modes, which is probably its own error. Calculated directly at q = (1/2, 0, 0), where it gave 20i, the lowest mode is 17 cm⁻¹.", "The mode of 15 cm⁻¹ at q = (0, 0, 1/2) is within the calculation's noise of zero, and so might be imaginary.", "The zone's boundary is listed only where a wave doubles the cell. The softest mode there has 32% of its kinetic energy on C, 29% on O, 26% on Co and 10% on N, and moves the atoms mostly along b. H moves furthest.", "The displacements are unsettled and may be far off, and the sums at 50 to 200 K are less sure than the rest, since they rest on the longest waves, which the interpolation makes too soft.", "The forces are those of its calculated antiferromagnetic order at 0 K.", "The dispersion's lines are in the reciprocal axes of the conventional cell, and run from Γ up to the wave that doubles the primitive cell. A point with * is interpolated, which is least sure for the lowest branches, and can make a real mode imaginary. At ζ = 0 the longitudinal modes have their shift for that direction. Here the interpolation may well make the lowest modes too soft.", "The remaining notes are on the crystal's structure and ground state.", "The crystal's structure is within 0.1 Å of space group I222.", "The crystal's relaxation began in space group Imm2 with 27 atoms in the primitive cell, and didn't keep that symmetry."]}, "run_times": {"this_property": ["r²SCAN+rVV10 single point, 409 runs (spin-polarised): from 44 s (54 atoms, 32 k-points) to 5.5 min (216 atoms, 8 k-points) on 16 vCPUs (AMD EPYC), summing to 12 h.", "PBEsol+U single point, 2 runs (54 atoms, 25 k-points, spin-polarised): 22 to 24 s each on 16 vCPUs (AMD EPYC).", "PBEsol+U search for the lowest filling of the orbitals (54 atoms, 5 k-points, spin-polarised, light settings): 9.1 min on 4 vCPUs (AMD EPYC).", "PBEsol+U relaxation, 2 runs (54 atoms, spin-polarised): 46 s (25 k-points, 8 steps) and 83 s (80 k-points, 2 steps) on 16 vCPUs (AMD EPYC).", "PBEsol+U single point with band energies, 2 runs (54 atoms, 80 k-points, spin-polarised): 65 s (bands at 24 k-points) and 87 s (bands at 38 k-points) on 16 vCPUs (AMD EPYC).", "PBEsol+U DFPT permittivity and Born charges with their ground state (54 atoms, 24 k-points, 24-point k-mesh for the field's response in a reduced basis, spin-polarised): 9.5 min on 16 vCPUs (AMD EPYC).", "phonopy, phonon spectrum and thermal properties from given force constants (27 atoms): 13 s on 4 vCPUs (AMD EPYC).", "phonopy, phonon density of states from given force constants (27 atoms): 5 s on 4 vCPUs (AMD EPYC).", "phonopy, phonon dispersion from given force constants (27 atoms): 1 s on 4 vCPUs (AMD EPYC).", "Together these used 196 vCPU-hours."]}}